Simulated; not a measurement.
{"material": "amorphous SiO₂/largely crystalline HfO₂ with an oxide layer of Nb", "family": "dipole layers between amorphous silica and largely crystalline hafnia", "design": {"dopant": "Nb", "codopant": null, "share": 50}, "added_cations_1e14_per_cm2": {"Nb": 7.26}, "method": "Learned potentials made this structure. NEP89 quenched the two films, and PET-MAD relaxed them, and then, with every mass set to 25 u, melted the middle of the stack at 5000 K, held it at 3200 K for 4.5 ps, cooled it to 1400 K in 9 ps and then to 100 K, and relaxed it. r²SCAN at 500 eV (PAW, Γ point, dipole correction) then relaxed it for up to 12 steps, towards 0.12 eV/Å. Atoms tagged 0 stayed where the potentials put them, and those tagged 2 moved as one body. The undoped stacks' and crystalline oxides' values were calculated beforehand in the DFT code, with the same PAW files. A threshold shift is the vacuum step of a blank, which is the same stack with a layer of HfO₂, less this stack's.", "check_against_measurements": "This method missed its check: for six elements, differences between mean shifts were 0.32 V off, where 0.25 was allowed and predicting no change gives 0.44. That supports a large change's direction, and not its size. The other quantities are unchecked. No measured shift was compared for Nb.", "limits": "There is no silicon channel, gate metal or fixed charge, and the layer was put at the interface by hand. The potentials have no explicit long-range electrostatics. PET-MAD's energies favour large dipoles more than r²SCAN's do, so it probably exaggerates differences between layers. The slab's free faces can set its gap. The melt's height is fixed by an assumed volume for each oxide, which the added thickness mostly repeats.", "note": "This is one small glass. Its step scatters from glass to glass by 0.6 to 1.2 V, depending on the layer, so only the mean of many is a prediction. A state's shares are as the DFT code divides it among the atoms, and another division would give other shares.", "zero_of_the_shifts": "The blank only adds HfO₂ to HfO₂, which should shift nothing, yet its vacuum step lies 0.26 ± 0.05 V from that of the stack with no layer, for an unknown cause. So the zero of these shifts is unsure by about that much, and those from the blank were mostly more negative than the measured ones. This layer's mean shift is negative from the blank and positive from the stack with no layer, so the calculation doesn't show which way it moves a threshold.", "threshold_shift_of_all_cells_V": {"mean": -0.194, "standard_error": 0.054, "cells": 128, "mean_from_the_stack_with_no_layer": 0.071}, "r2SCAN": {"vacuum_step_hafnia_less_silica_eV": -1.384, "slab_gap_eV": 3.012, "highest_filled_state_shares": {"O": 0.95, "Si": 0.0, "Hf": 0.05, "Nb": 0.0}, "lowest_empty_state_shares": {"O": 0.32, "Si": 0.0, "Hf": 0.02, "Nb": 0.66}, "threshold_shift_V": 0.368, "largest_force_left_eV_per_angstrom": 0.102, "dopants": {"Nb": {"effective_coordination_number": 4.82, "oxygen_bond_angstrom": 1.926, "share_of_its_oxygens_on_Si": 0.14, "share_of_its_oxygens_on_Hf": 0.5}}, "Si_O_Si_bridges": 46, "oxygens_on_one_Si": 4, "O_O_bonds": 0}, "structure_from_the_learned_potentials": {"cell_angstrom": [10.5, 10.5, 30.0], "elements": "O Si O O O Si Si Si Si O O Si O O O O Si O O O O O O Si O Si O O O O O Si O O O O Si O O Si O O Si O Si Si O O O Si Si Si Si O Si Si O Si O O O Si Si O O O O O O O O O O Hf O O O Hf Hf Hf O O O Hf O O O O Hf Hf Hf Hf O Hf Hf O O O O O Hf Hf O O O Hf Hf Hf O O O O O O O Hf O O O O O O O Hf O O Hf Hf Hf O O Hf O O O O Hf O O O O O O Hf O O Nb O Nb O O O O O O O Nb O O Nb Nb O O Nb O O O Nb O Nb O O", "tags": "1001110111111100000110001101011101111010101110000101000111010000011100012222111221212111111121221122212122212222111211122112121221112211221122121111111111111111111111111111", "positions_angstrom": [[4.977, 10.153, 11.981], [4.524, 10.298, 5.939], [1.972, 4.996, 6.485], [3.31, 10.469, 10.003], [1.758, 3.616, 10.74], [4.28, 2.79, 12.221], [3.104, 3.962, 7.056], [9.924, 6.344, 12.062], [5.483, 8.824, 11.206], [0.971, 8.583, 10.287], [8.406, 6.304, 12.67], [0.839, 8.961, 11.865], [3.264, 1.519, 12.279], [7.44, 3.321, 10.736], [4.598, 0.019, 7.577], [3.506, 0.895, 5.276], [0.924, 6.164, 6.951], [7.426, 4.479, 6.332], [9.435, 8.549, 8.649], [0.042, 4.863, 12.223], [6.877, 8.156, 11.657], [1.912, 10.171, 6.881], [0.801, 6.593, 8.52], [9.848, 1.529, 6.284], [10.205, 10.113, 12.045], [7.052, 6.534, 11.803], [3.828, 8.836, 5.715], [8.008, 1.102, 12.122], [4.62, 3.964, 6.388], [0.963, 2.826, 13.456], [3.352, 5.65, 10.94], [10.482, 7.613, 9.449], [3.237, 8.404, 8.234], [3.798, 3.966, 13.212], [5.701, 5.914, 12.488], [3.298, 6.404, 13.559], [3.416, 0.044, 11.646], [7.57, 10.186, 7.533], [10.204, 2.204, 11.268], [2.565, 8.672, 6.76], [9.433, 9.124, 16.88], [9.697, 3.078, 6.69], [7.309, 2.559, 12.159], [4.267, 7.83, 11.556], [4.137, 6.351, 12.161], [2.15, 1.126, 6.159], [9.974, 0.565, 7.597], [9.91, 5.659, 6.567], [6.497, 2.114, 6.92], [3.139, 4.273, 10.136], [7.138, 0.727, 6.349], [9.377, 0.796, 11.317], [8.919, 4.444, 7.038], [8.658, 4.427, 8.657], [4.135, 9.626, 8.862], [7.317, 4.454, 9.583], [5.474, 9.076, 9.602], [0.645, 3.368, 11.926], [6.092, 4.233, 8.535], [2.253, 9.612, 12.314], [2.488, 2.455, 7.055], [8.942, 10.105, 8.415], [6.124, 3.7, 6.991], [1.508, 7.546, 6.277], [8.492, 1.073, 5.504], [7.108, 5.871, 10.324], [8.865, 0.296, 9.867], [9.697, 6.68, 10.496], [3.309, 4.565, 8.521], [6.03, 0.002, 5.403], [0.724, 1.404, 5.427], [4.312, 3.276, 10.658], [3.548, 2.738, 22.906], [5.298, 3.855, 23.187], [0.051, 5.265, 22.705], [5.291, 5.226, 24.656], [10.461, 8.63, 19.355], [7.008, 0.073, 20.473], [7.125, 5.389, 20.653], [7.051, 1.272, 24.297], [7.049, 0.015, 22.715], [8.812, 4.191, 21.071], [1.797, 10.475, 24.669], [5.26, 2.689, 19.534], [7.046, 7.989, 22.898], [5.342, 9.295, 20.971], [1.845, 9.298, 20.964], [1.956, 1.335, 20.961], [1.945, 7.969, 19.287], [3.528, 0.178, 20.599], [0.071, 5.458, 20.54], [1.778, 2.603, 19.38], [3.536, 5.266, 22.705], [8.729, 2.738, 19.203], [8.802, 3.853, 23.19], [8.795, 5.228, 24.657], [1.189, 0.471, 18.605], [9.332, 6.356, 17.136], [8.804, 10.476, 24.667], [5.299, 10.476, 24.67], [5.296, 9.106, 23.197], [3.521, 5.426, 20.583], [3.545, 0.014, 22.713], [8.785, 9.781, 21.109], [0.051, 2.738, 22.908], [3.542, 6.517, 24.291], [1.799, 3.856, 23.194], [0.109, 0.039, 20.465], [0.05, 0.016, 22.709], [0.044, 7.99, 22.901], [5.302, 2.418, 24.716], [1.791, 7.669, 24.72], [8.888, 0.527, 18.787], [8.727, 6.57, 20.076], [5.336, 4.121, 21.077], [3.55, 1.269, 24.297], [4.644, 5.376, 15.995], [1.033, 6.218, 18.569], [7.157, 8.871, 19.063], [1.801, 2.418, 24.724], [5.296, 7.666, 24.719], [10.032, 4.342, 18.855], [5.09, 1.328, 20.975], [7.043, 6.519, 24.286], [6.885, 4.249, 18.952], [7.041, 5.264, 22.701], [5.291, 8.004, 19.301], [8.796, 9.106, 23.193], [0.05, 1.267, 24.297], [8.117, 3.362, 13.349], [3.657, 9.331, 18.987], [8.856, 7.895, 18.465], [7.052, 2.739, 22.903], [8.792, 7.668, 24.718], [6.016, 0.845, 18.568], [1.636, 4.101, 20.921], [1.794, 9.106, 23.194], [3.544, 7.989, 22.907], [3.528, 3.898, 19.296], [1.782, 6.626, 20.885], [1.795, 5.226, 24.667], [8.8, 2.419, 24.724], [10.339, 2.054, 20.105], [0.044, 6.52, 24.29], [5.324, 3.108, 17.366], [1.106, 3.124, 17.352], [8.871, 0.355, 16.872], [5.782, 2.364, 12.575], [2.509, 10.457, 17.349], [9.533, 1.471, 15.34], [7.159, 10.434, 16.357], [7.431, 4.748, 15.936], [4.234, 0.346, 16.372], [6.592, 2.187, 15.204], [3.468, 1.456, 18.838], [8.19, 2.425, 17.245], [8.26, 3.071, 15.211], [10.019, 3.988, 15.603], [1.994, 8.741, 17.245], [5.771, 1.277, 16.747], [0.254, 5.177, 17.173], [7.302, 2.069, 20.346], [1.721, 5.546, 15.858], [1.044, 2.532, 15.4], [2.797, 3.153, 15.365], [6.304, 6.656, 17.952], [5.491, 6.611, 20.704], [3.232, 4.983, 14.854], [1.534, 0.773, 15.889], [6.13, 4.966, 17.166], [3.634, 6.774, 19.042], [0.359, 7.577, 12.634]]}, "structure_after_r2SCAN": {"cell_angstrom": [10.5, 10.5, 30.0], "elements": "O Si O O O Si Si Si Si O O Si O O O O Si O O O O O O Si O Si O O O O O Si O O O O Si O O Si O O Si O Si Si O O O Si Si Si Si O Si Si O Si O O O Si Si O O O O O O O O O O Hf O O O Hf Hf Hf O O O Hf O O O O Hf Hf Hf Hf O Hf Hf O O O O O Hf Hf O O O Hf Hf Hf O O O O O O O Hf O O O O O O O Hf O O Hf Hf Hf O O Hf O O O O Hf O O O O O O Hf O O Nb O Nb O O O O O O O Nb O O Nb Nb O O Nb O O O Nb O Nb O O", "tags": "1001110111111100000110001101011101111010101110000101000111010000011100012222111221212111111121221122212122212222111211122112121221112211221122121111111111111111111111111111", "positions_angstrom": [[4.976, 10.089, 11.997], [4.524, 10.298, 5.939], [1.972, 4.996, 6.485], [3.311, 10.448, 10.014], [1.719, 3.607, 10.656], [4.272, 2.736, 12.151], [3.104, 3.962, 7.056], [9.916, 6.338, 12.052], [5.5, 8.793, 11.178], [0.97, 8.566, 10.295], [8.412, 6.297, 12.689], [0.843, 8.937, 11.872], [3.269, 1.468, 12.276], [7.429, 3.199, 10.624], [4.598, 0.019, 7.577], [3.506, 0.895, 5.276], [0.924, 6.164, 6.951], [7.426, 4.479, 6.332], [9.435, 8.549, 8.649], [0.032, 4.854, 12.17], [6.891, 8.123, 11.627], [1.912, 10.171, 6.881], [0.801, 6.593, 8.52], [9.848, 1.529, 6.284], [10.224, 10.104, 12.05], [7.06, 6.508, 11.818], [3.828, 8.836, 5.715], [8.002, 1.045, 12.109], [4.62, 3.964, 6.388], [1.043, 2.83, 13.351], [3.369, 5.594, 10.928], [10.477, 7.612, 9.448], [3.237, 8.404, 8.234], [3.806, 3.95, 13.095], [5.708, 5.905, 12.508], [3.306, 6.388, 13.513], [3.423, -0.009, 11.656], [7.57, 10.186, 7.533], [10.184, 2.186, 11.246], [2.565, 8.672, 6.76], [9.534, 8.955, 16.639], [9.697, 3.078, 6.69], [7.3, 2.498, 12.069], [4.286, 7.78, 11.472], [4.155, 6.322, 12.123], [2.15, 1.126, 6.159], [9.974, 0.565, 7.597], [9.91, 5.659, 6.567], [6.497, 2.114, 6.92], [3.127, 4.238, 10.108], [7.138, 0.727, 6.349], [9.382, 0.767, 11.311], [8.919, 4.444, 7.038], [8.658, 4.427, 8.657], [4.135, 9.626, 8.862], [7.32, 4.416, 9.571], [5.491, 9.094, 9.586], [0.631, 3.366, 11.856], [6.092, 4.233, 8.535], [2.266, 9.56, 12.328], [2.488, 2.455, 7.055], [8.942, 10.105, 8.415], [6.124, 3.7, 6.991], [1.508, 7.546, 6.277], [8.492, 1.073, 5.504], [7.12, 5.796, 10.369], [8.865, 0.275, 9.868], [9.673, 6.695, 10.494], [3.309, 4.565, 8.521], [6.03, 0.002, 5.403], [0.724, 1.404, 5.427], [4.267, 3.19, 10.587], [3.615, 2.573, 22.634], [5.365, 3.69, 22.915], [0.119, 5.1, 22.433], [5.359, 5.061, 24.384], [10.54, 8.493, 19.108], [7.064, -0.109, 20.231], [7.191, 5.228, 20.381], [7.118, 1.107, 24.025], [7.116, -0.15, 22.443], [8.867, 4.019, 20.801], [1.864, 10.311, 24.397], [5.345, 2.504, 19.281], [7.113, 7.824, 22.626], [5.391, 9.114, 20.712], [1.925, 9.127, 20.701], [2.039, 1.164, 20.709], [1.998, 7.791, 19.035], [3.605, -0.005, 20.334], [0.129, 5.292, 20.275], [1.894, 2.417, 19.129], [3.604, 5.101, 22.433], [8.797, 2.539, 18.954], [8.869, 3.689, 22.918], [8.862, 5.064, 24.385], [1.309, 0.278, 18.352], [9.316, 6.277, 16.892], [8.871, 10.311, 24.395], [5.366, 10.312, 24.398], [5.363, 8.942, 22.925], [3.586, 5.253, 20.321], [3.612, -0.151, 22.441], [8.855, 9.608, 20.836], [0.118, 2.574, 22.636], [3.609, 6.352, 24.019], [1.866, 3.691, 22.922], [0.19, -0.123, 20.204], [0.117, -0.149, 22.437], [0.112, 7.825, 22.629], [5.369, 2.254, 24.444], [1.858, 7.504, 24.448], [9.014, 0.355, 18.515], [8.802, 6.425, 19.842], [5.413, 3.946, 20.809], [3.617, 1.104, 24.025], [4.668, 5.28, 15.874], [1.034, 6.056, 18.355], [7.199, 8.718, 18.82], [1.868, 2.254, 24.452], [5.364, 7.501, 24.447], [9.965, 4.219, 18.562], [5.17, 1.146, 20.72], [7.111, 6.354, 24.014], [6.954, 4.036, 18.711], [7.108, 5.1, 22.429], [5.345, 7.816, 19.06], [8.864, 8.942, 22.921], [0.118, 1.103, 24.025], [8.142, 3.356, 13.187], [3.727, 9.148, 18.712], [8.906, 7.786, 18.257], [7.12, 2.575, 22.631], [8.859, 7.504, 24.446], [6.117, 0.655, 18.314], [1.704, 3.94, 20.627], [1.862, 8.942, 22.922], [3.611, 7.825, 22.634], [3.621, 3.724, 19.032], [1.846, 6.461, 20.636], [1.862, 5.062, 24.395], [8.867, 2.254, 24.452], [10.439, 1.901, 19.823], [0.112, 6.356, 24.018], [5.405, 2.913, 17.107], [1.152, 2.947, 17.175], [8.989, 0.178, 16.597], [5.778, 2.338, 12.498], [2.61, 10.247, 17.083], [9.614, 1.332, 15.088], [7.265, 10.25, 16.109], [7.477, 4.571, 15.737], [4.327, 0.137, 16.124], [6.69, 1.989, 14.96], [3.569, 1.269, 18.578], [8.228, 2.211, 16.999], [8.337, 2.905, 15.011], [10.061, 3.841, 15.442], [2.069, 8.542, 16.971], [5.871, 1.076, 16.499], [0.18, 5.06, 16.947], [7.393, 1.867, 20.106], [1.697, 5.401, 15.682], [1.176, 2.412, 15.261], [2.92, 3.038, 15.245], [6.404, 6.445, 17.804], [5.542, 6.44, 20.473], [3.242, 4.915, 14.736], [1.622, 0.627, 15.647], [6.172, 4.784, 16.956], [3.688, 6.591, 18.788], [0.354, 7.559, 12.637]]}, "run_times": ["melt and quench of 2 cells with the learned potential PET-MAD, 64 runs (172 atoms): 2,460 to 5,323 s each on 4 vCPUs (AMD EPYC, Intel Xeon).", "r²SCAN relaxation, 128 runs (172 atoms): 103 to 619 s each on 16 vCPUs (AMD EPYC, Intel Xeon).", "HSE06 single point, 4 runs (172 atoms): 422 to 573 s each on 16 vCPUs (AMD EPYC)."]}